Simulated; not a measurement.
{"formula": "YFeCo", "space_group": "Imma", "property": "optical response and colour of a metal", "method": {"name": "r²SCAN", "program": "dft", "known_error": "In our tests on 21 metals, its reflectance near 633 nm missed the measured one by 4 percentage points in the median, but by 19 to 28 in copper, TiN and AuAl₂, and in an earlier test by 38 in VN."}, "notes": ["The spectrum is that of independent particles, without local fields or spin–orbit coupling. The free electrons' damping isn't calculated, but taken as 0.1 eV. The transitions between bands are smeared by 0.1 eV, and their lifetimes, which would smooth peaks and dips, are left out.", "A reflectance is a flat surface's at normal incidence, and the colour is that of its mirror reflection in daylight. They and ε are means over polarisations. The film is free-standing and has that mean ε, and the sunlight is AM1.5G. The sphere is far smaller than the wavelength, and a value for a range is a mean over photon energy.", "These are the figures of the magnetic order that is given, and can change much with that order. The plasma energy and colour can be far off if the moments are false.", "The lowest plasmon is taken as the first energy at which ε₁ rises through zero with an ε₂ under 2, or under 5 if that zero is sharp. The strongest peak of energy loss can lie far higher. Over 8 eV ε₁ often grazes zero, so the plasmon can be many eV wide, and another zero could have counted. Its energy hasn't been tested against measurement.", "The remaining notes are on the crystal's structure and ground state.", "r²SCAN puts the magnetic metals Cr, Fe and Co too low in energy beside many of their compounds, so one that has been made can seem unstable, most of all where that element is among its competing phases.", "r²SCAN can give a metal moments that are too large, or that the real one lacks, and can choose the wrong order."], "values": {"unscreened_plasma_energy_of_free_electrons_eV": 3.46, "least_unscreened_plasma_energy_over_polarisations_eV": 3.27, "polarisation_of_plasmon_and_onset": "along a", "lowest_plasmon_eV": 13.99, "interband_onset_eV": null, "reflectance_percent": {"450 nm": 55, "550 nm": 56, "633 nm": 59, "650 nm": 59}, "permittivity_at_633_nm": {"ε1": -2.8, "ε2": 24}, "interband_ε2": {"0.5 eV": 33, "0.75 eV": 35, "1 eV": 41, "1.25 eV": 43, "1.5 eV": 29, "2 eV": 23, "3 eV": 14, "5 eV": 6.6}, "plasmonic_quality_−ε1/ε2_at_633_nm": 0.12, "colour_CIELAB": {"L*": 80, "a*": 1, "b*": 2, "C*": 2}, "sunlight_absorbed_by_an_opaque_piece_percent": 41, "daylight_through_a_10_nm_film_percent": 21, "width_of_hyperbolic_range_eV": 0.0, "absorption_of_a_small_sphere_in_water_um2_per_um3": {"400 to 700 nm": 15, "700 to 1350 nm": 4.1}, "mean_interband_ε2_from_800_to_2500_nm": 37}, "structure": {"cell": {"a": 5.228, "b": 5.254, "c": 7.041}, "sites": [["Y", "4e", 0, 0.25, 0.6293], ["Fe", "4c", 0.25, 0.25, 0.25], ["Co", "4a", 0, 0, 0]], "relaxed_in": "r²SCAN", "starting_structure": "a calculated one from the Materials Project"}, "ground_state": {"method": "r²SCAN", "program": "dft", "energy_above_hull_meV_per_atom": 72, "magnetic_order": "ferromagnetic"}, "notes_on_the_results": {"notes": ["The free electrons' plasma energy is 3.46 eV (3.7 along a, 3.3 along b and 3.3 along c). The plasmon is given for light polarised along a, where the crystal conducts best. That polarisation's ε₁ first rises through zero at 0.58 eV, but with an ε₂ of 39 that is too damped to count as a plasmon. The lowest zero that is sharp, or has little loss, is the plasmon at 13.99 eV.", "Up to 8 eV, the mean ε₂ of the transitions between bands has a local peak of 47 at 1.1 eV. For light polarised along a, the ε₂ of the transitions between bands is already over 1 at 0.3 eV, the lowest energy that is looked at, so no onset is given. A clear window, in which it stays under 1 just above the plasmon, is looked for only where the plasmon lies under 5 eV.", "The absorption of a small sphere of it in water has no strong, clear peak between 0.5 and 5 eV, but rises to 77 μm² per μm³ by 5 eV. The sphere's plasmon needs ε₁ near −3.5 and a small ε₂.", "From 1.47 eV to 1.70 eV, ε₁ is negative for one polarisation and positive for another, and that is the widest of several such stretches. But to count as hyperbolic it has to be larger in size than ε₂ in both, and no such range is 0.05 eV wide. Within that stretch it comes nearest at 1.63 eV, where ε is 0.10 + 26i along a, −1.4 + 31i along b and 1.3 + 30i along c."]}, "run_times": {"this_property": ["r²SCAN single point with independent-particle optics (6 atoms, 10×10×10 k-mesh, 108 bands, k·p interpolation between the k-points, spin-polarised): 90 s on 16 vCPUs (Intel Xeon)."]}}